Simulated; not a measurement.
{"material": "RuAl(110) on BN(110) (zinc blende structure)", "family": "metal films on covalent crystals", "design": {"metal": "RuAl(110)", "substrate": "cBN(110)"}, "interface": "RuAl(110) on BN(110) (zinc blende structure)", "metal_structure": "caesium chloride", "model": "A clean film on a clean face, at 0 K. It is strained to a common cell with at least six of its atoms to a layer, and never to a smaller one or a multiple of that, even where the two lattices match, so it usually meets the face at many different sites. The work of adhesion is the work to part them, or twice the metal's surface energy if that is less. The contact angle follows from it by the Young–Dupré equation.", "method": "r²SCAN+rVV10 with PAW at 450 eV, in the DFT code. The learned potential PET-MAD searched for the face's reconstruction and the film's placing, and DFT relaxed the lowest that it found, with the ceramic's lower half held and the film's outer layers rigid. There is no dipole correction. Each material's crystal and surface energy, and an insulator's band edges, were calculated once beforehand, and aren't among this design's timed runs.", "check_against_measurements": {"summary": "This method failed its check. The work of adhesion was compared with published wetting, mostly read at second hand. Nearly all is of liquid drops, whose works were divided by 0.78, the median ratio of the liquids' measured tensions to the calculated surface energies. On 27 pairs, changes were 0.65 J/m² off, where 0.45 was allowed and predicting none gives 0.61, and the values were 0.7 J/m² too high on average, perhaps because the measured faces were oxidised. Changes of metal on one crystal were 0.44 off, against 0.70, and changes of crystal 0.92, against 0.36. The angle was not scored, and the height and the barrier are unchecked. Only six of the listed crystals were compared, and no film of Sb, Bi or a compound.", "properties": {}}, "warnings": ["The film is perfectly ordered, and none of its elements is let gather at a face. Its contact angle is only formal."], "work_of_adhesion_J_per_m2": 2.06, "work_to_part_J_per_m2": 2.06, "work_to_part_before_sides_relax_J_per_m2": 3.37, "work_to_part_by_PET_MAD_J_per_m2": 1.81, "given_back_as_sides_relax_J_per_m2": {"film": 0.15, "ceramic": 1.15}, "contact_angle_degrees": 104, "metal_surface_energy_J_per_m2": 2.7, "ceramic_surface_energy_mean_of_both_faces_J_per_m2": 3.31, "first_layer_above_highest_ceramic_atom_angstrom": 1.91, "first_layer_to_nearest_ceramic_atom": {"Al–B": {"least_angstrom": 2.38, "mean_angstrom": 2.46, "film_atoms": 3, "film_atoms_near_the_least": 3, "near_means_within_angstrom": 0.35}, "Al–N": {"least_angstrom": 2.21, "mean_angstrom": 2.42, "film_atoms": 3, "film_atoms_near_the_least": 2, "near_means_within_angstrom": 0.35}, "Ru–B": {"least_angstrom": 2.19, "mean_angstrom": 2.22, "film_atoms": 3, "film_atoms_near_the_least": 3, "near_means_within_angstrom": 0.35}, "Ru–N": {"least_angstrom": 2.11, "mean_angstrom": 2.23, "film_atoms": 3, "film_atoms_near_the_least": 3, "near_means_within_angstrom": 0.35}}, "in_the_top_angstrom_of_a_cell_of_the_bare_face": "1 N and 1 B", "area_angstrom2": 36.8, "film_principal_strains": [-0.0108, -0.0108], "angle_as_laid_between_film_shortest_in_plane_bond_and_face_shortest_repeat_degrees": 0.0, "k_mesh": [5, 4, 1], "electron_barrier_with_HSE06_edges_eV": 3.26, "ceramic_HSE06_gap_on_its_mesh_eV": 5.8, "barrier_range_over_the_middle_atoms_eV": 0.26, "barrier_definition": "The bulk's HSE06 conduction edge, lined up on the electrostatic potential at the slab's middle atoms, less the slab's r²SCAN+rVV10 Fermi level. The range is the span of those atoms' line-ups. That span is between single sites of a thin, relaxed slab, and isn't the mean's error. In 173 test designs the innermost atoms alone moved the mean by at most about 0.25 eV.", "bulk_HSE06_and_r2SCAN_edges_seconds_on_16_CPUs": 7, "crystals": ["RuAl is indexed in Pm-3m, with a = 2.977 Å, as DFT relaxed it. It started from the Crystallography Open Database's entry 1527371, which PET-MAD relaxed first."], "structure_relaxed_by_PET_MAD": {"cell_angstrom": [[5.101, 0.0, 0.0], [0.0, 7.213, 0.0], [0.0, 0.0, 26.942]], "elements": ["B", "B", "B", "B", "N", "N", "N", "N", "B", "B", "B", "B", "N", "N", "N", "N", "B", "B", "B", "B", "N", "N", "N", "N", "B", "B", "B", "B", "N", "N", "N", "N", "B", "B", "B", "B", "N", "N", "N", "N", "B", "B", "B", "B", "N", "N", "N", "N", "B", "B", "B", "B", "N", "N", "N", "N", "Al", "Al", "Al", "Ru", "Ru", "Ru", "Al", "Al", "Al", "Ru", "Ru", "Ru", "Al", "Al", "Al", "Ru", "Ru", "Ru", "Al", "Al", "Al", "Ru", "Ru", "Ru"], "positions_angstrom": [[1.276, 1.615, 5.712], [1.276, 5.222, 5.712], [3.826, 1.615, 5.712], [3.826, 5.222, 5.712], [0.0, 0.953, 5.5], [0.0, 4.559, 5.5], [2.551, 0.953, 5.5], [2.551, 4.559, 5.5], [0.0, 7.201, 6.72], [0.0, 3.594, 6.72], [2.55, 7.201, 6.72], [2.55, 3.594, 6.72], [1.275, 2.718, 6.745], [1.275, 6.325, 6.745], [3.826, 2.718, 6.745], [3.826, 6.325, 6.745], [1.275, 1.793, 8.065], [1.275, 5.4, 8.065], [3.826, 1.793, 8.065], [3.826, 5.4, 8.065], [0.0, 0.895, 8.053], [0.0, 4.502, 8.053], [2.55, 0.895, 8.053], [2.55, 4.502, 8.053], [0.0, 0.0, 9.327], [0.0, 3.607, 9.327], [2.55, 0.0, 9.327], [2.55, 3.607, 9.327], [1.275, 2.705, 9.327], [1.275, 6.312, 9.327], [3.825, 2.705, 9.327], [3.825, 6.312, 9.327], [1.273, 1.796, 10.586], [1.279, 5.407, 10.597], [3.827, 1.801, 10.601], [3.823, 5.408, 10.596], [-0.001, 0.899, 10.596], [0.001, 4.511, 10.611], [2.549, 0.901, 10.613], [2.551, 4.503, 10.601], [-0.002, 7.187, 11.866], [-0.005, 3.612, 11.895], [2.553, 7.201, 11.902], [2.559, 3.586, 11.89], [1.271, 2.727, 11.894], [1.272, 6.32, 11.89], [3.83, 2.715, 11.884], [3.827, 6.322, 11.886], [1.259, 1.696, 12.988], [1.303, 5.327, 13.067], [3.864, 1.815, 13.164], [3.806, 5.336, 13.072], [0.008, 0.897, 13.068], [-0.009, 4.52, 13.171], [2.542, 0.939, 13.148], [2.543, 4.546, 13.053], [1.971, 2.969, 15.26], [3.646, 0.516, 15.145], [5.29, 5.356, 15.195], [4.495, 2.979, 14.981], [1.129, 0.578, 14.862], [2.733, 5.315, 14.996], [3.654, 4.161, 17.196], [5.354, 1.764, 17.158], [1.936, 6.574, 17.206], [2.809, 1.743, 17.214], [4.493, 6.577, 17.202], [1.097, 4.176, 17.255], [1.952, 2.966, 19.336], [3.652, 0.561, 19.336], [5.353, 5.37, 19.336], [4.502, 2.966, 19.336], [1.102, 0.561, 19.336], [2.802, 5.37, 19.336], [3.652, 4.168, 21.441], [5.352, 1.764, 21.441], [1.952, 6.572, 21.441], [2.802, 1.764, 21.442], [4.502, 6.572, 21.442], [1.102, 4.168, 21.442]]}, "structure_relaxed_by_DFT": {"cell_angstrom": [[5.101, 0.0, 0.0], [0.0, 7.213, 0.0], [0.0, 0.0, 26.942]], "elements": ["B", "B", "B", "B", "N", "N", "N", "N", "B", "B", "B", "B", "N", "N", "N", "N", "B", "B", "B", "B", "N", "N", "N", "N", "B", "B", "B", "B", "N", "N", "N", "N", "B", "B", "B", "B", "N", "N", "N", "N", "B", "B", "B", "B", "N", "N", "N", "N", "B", "B", "B", "B", "N", "N", "N", "N", "Al", "Al", "Al", "Ru", "Ru", "Ru", "Al", "Al", "Al", "Ru", "Ru", "Ru", "Al", "Al", "Al", "Ru", "Ru", "Ru", "Al", "Al", "Al", "Ru", "Ru", "Ru"], "positions_angstrom": [[1.276, 1.615, 5.712], [1.276, 5.222, 5.712], [3.826, 1.615, 5.712], [3.826, 5.222, 5.712], [0.0, 0.953, 5.5], [0.0, 4.559, 5.5], [2.551, 0.953, 5.5], [2.551, 4.559, 5.5], [0.0, 7.201, 6.72], [0.0, 3.594, 6.72], [2.55, 7.201, 6.72], [2.55, 3.594, 6.72], [1.275, 2.718, 6.745], [1.275, 6.325, 6.745], [3.826, 2.718, 6.745], [3.826, 6.325, 6.745], [1.275, 1.793, 8.065], [1.275, 5.4, 8.065], [3.826, 1.793, 8.065], [3.826, 5.4, 8.065], [0.0, 0.895, 8.053], [0.0, 4.502, 8.053], [2.55, 0.895, 8.053], [2.55, 4.502, 8.053], [0.0, 0.0, 9.327], [0.0, 3.607, 9.327], [2.55, 0.0, 9.327], [2.55, 3.607, 9.327], [1.275, 2.705, 9.327], [1.275, 6.312, 9.327], [3.825, 2.705, 9.327], [3.825, 6.312, 9.327], [1.274, 1.793, 10.597], [1.28, 5.402, 10.602], [3.828, 1.798, 10.607], [3.823, 5.405, 10.603], [0.001, 0.896, 10.596], [0.001, 4.51, 10.605], [2.55, 0.899, 10.61], [2.552, 4.504, 10.602], [-0.001, 7.184, 11.88], [-0.002, 3.606, 11.892], [2.552, 7.201, 11.909], [2.561, 3.583, 11.896], [1.274, 2.729, 11.886], [1.274, 6.314, 11.89], [3.832, 2.714, 11.877], [3.825, 6.318, 11.89], [1.257, 1.729, 13.024], [1.302, 5.329, 13.071], [3.868, 1.807, 13.151], [3.809, 5.336, 13.081], [0.009, 0.906, 13.061], [-0.01, 4.508, 13.162], [2.541, 0.942, 13.136], [2.542, 4.549, 13.075], [1.955, 2.969, 15.227], [3.64, 0.532, 15.142], [5.286, 5.386, 15.186], [4.489, 3.012, 14.962], [1.12, 0.571, 14.875], [2.74, 5.324, 15.03], [3.646, 4.164, 17.184], [5.343, 1.768, 17.132], [1.929, 6.595, 17.197], [2.796, 1.764, 17.191], [4.486, 6.584, 17.197], [1.091, 4.18, 17.243], [1.938, 2.97, 19.311], [3.638, 0.566, 19.311], [5.338, 5.375, 19.311], [4.488, 2.97, 19.311], [1.088, 0.566, 19.311], [2.788, 5.375, 19.311], [3.638, 4.173, 21.416], [5.338, 1.768, 21.416], [1.938, 6.577, 21.416], [2.788, 1.768, 21.416], [4.488, 6.577, 21.416], [1.088, 4.172, 21.416]]}, "run_times": ["search of a film's placings with PET-MAD (80 atoms): 39 s on 16 vCPUs (AMD EPYC).", "r²SCAN+rVV10 relaxation of a slab, 5 runs (24 to 80 atoms): 42 to 277 s each on 16 vCPUs (Intel Xeon).", "r²SCAN+rVV10 levels of a slab (80 atoms): 25 s on 16 vCPUs (AMD EPYC)."]}